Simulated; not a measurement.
{"formula": "Hf2ZrNiPd3As4", "space_group": "Pm", "property": "band gap", "method": {"name": "HSE06, without phonons or spin–orbit coupling, but for the values that name the coupling", "program": "dft", "known_error": "In our tests HSE06 closed several narrow gaps, of up to 0.3 eV, and an optical one of 0.75 eV. A zero can also be false where the real crystal has a lower symmetry."}, "structure": {"cell": {"a": 6.564, "b": 3.862, "c": 7.637, "beta": 91.63}, "sites": [["Hf", "1a", 0, 0, 0], ["Hf", "1b", 0.0712, 0.5, 0.3733], ["Zr", "1a", 0.505, 0, 0.8732], ["Ni", "1b", 0.6987, 0.5, 0.1267], ["Pd", "1a", 0.3941, 0, 0.2531], ["Pd", "1a", 0.9018, 0, 0.6164], ["Pd", "1b", 0.1738, 0.5, 0.7461], ["As", "1a", 0.313, 0, 0.5639], ["As", "1a", 0.7837, 0, 0.2978], ["As", "1b", 0.2962, 0.5, 0.063], ["As", "1b", 0.7783, 0.5, 0.8164]], "relaxed_in": "r²SCAN", "starting_structure": "a calculated one from the Open Quantum Materials Database"}, "values": {"band_gap_eV": 0.0, "band_gap_with_spin_orbit_eV": 0.0}, "ground_state": {"method": "r²SCAN", "program": "dft", "energy_above_hull_meV_per_atom": 19, "band_gap_eV": 0.0, "band_gap_with_spin_orbit_eV": 0.0, "magnetic_order": "none"}, "notes_on_the_results": {"notes": ["The valence and conduction bands overlap, by at least 0.57 eV.", "When HSE06 is made self-consistent with spin–orbit coupling, any gap is still under 0.05 eV."]}, "run_times": {"this_property": ["HSE06 single point with band energies (11 atoms, 72 k-points, bands at 14 k-points): 82 s on 16 vCPUs (Intel Xeon).", "HSE06+SOC single point with band energies (11 atoms, 72 k-points, bands at 3 k-points): 7.0 min on 32 vCPUs (Intel Xeon).", "Together these used 4.1 vCPU-hours."]}}